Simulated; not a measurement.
{"formula": "LaPt10Bi", "space_group": "Pmmm", "property": "relaxed structure and formation energy", "method": {"name": "r²SCAN", "program": "dft", "known_error": "On alloys and other crystals with few anions or none in our tests, it missed measured formation enthalpies by 0.05 eV per atom and volumes by 1.5% on average. Its competing phases and elements may have used any of our builds. Put on one zero, their energies agreed within 0.13 meV per atom in nine of ten, but about one magnetic run in fifty ended in another state."}, "notes": ["A learned potential took the relaxation's first steps, and DFT finished it. No distortion of lower symmetry was looked for, except any that an order of spins or orbitals brings, so the crystal may be unstable against one.", "The values with spin–orbit coupling rest on a further run, with no atom moved. All the others leave it out. In our tests on four compounds of Pb, formation energies lay 0.12 eV per atom below measured enthalpies on average without the coupling, and 0.03 below with it.", "The hull is built from a list of measured and predicted phases of these elements, in the same method. Most of those were relaxed by a learned potential and then loosely by DFT, which in a few left the potential's cell as it was.", "In our tests the cohesive energies of 22 transition metals missed by 0.4 eV per atom on average, and a compound carries its elements' errors in proportion.", "Without spin–orbit coupling, which lowers free atoms of Tl, Pb, Bi and Po, the cohesive energy is too high.", "The states at the Fermi level are averaged over about 0.1 eV.", "A label such as Pt1 counts that element's sites, in the structure's order.", "The formation energy is relative to double hcp La, fcc Pt and rhombohedral Bi.", "Our list of phases has no other structure of this formula, so none was compared."], "structure": {"cell": {"a": 4.442, "b": 5.375, "c": 9.298}, "sites": [["La", "1a", 0, 0, 0], ["Pt", "1d", 0.5, 0, 0.5], ["Pt", "1f", 0.5, 0.5, 0], ["Pt", "2q", 0, 0, 0.3379], ["Pt", "2r", 0, 0.5, 0.1735], ["Pt", "4v", 0.5, 0.2476, 0.2479], ["Bi", "1g", 0, 0.5, 0.5]], "relaxed_in": "r²SCAN", "before_relaxation": {"source": "a calculated one from the Alexandria database", "space_group": "Pmmm", "cell": {"a": 4.47, "b": 5.428, "c": 9.353}, "sites": [["La", "1a", 0, 0, 0], ["Pt", "1d", 0.5, 0, 0.5], ["Pt", "1f", 0.5, 0.5, 0], ["Pt", "2q", 0, 0, 0.3372], ["Pt", "2r", 0, 0.5, 0.173], ["Pt", "4v", 0.5, 0.2478, 0.2479], ["Bi", "1g", 0, 0.5, 0.5]]}}, "values": {"formation_energy_eV_per_atom": -0.413, "energy_above_hull_meV_per_atom": 48, "cohesive_energy_eV_per_atom": 5.66, "band_gap_eV": 0.0, "states_at_fermi_level_per_eV_per_atom": 0.66, "unenhanced_sommerfeld_coefficient_mJ_per_K2_per_mol_of_atoms": 1.56, "density_g_per_cm3": 17.2, "volume_Å3_per_atom": 18.5, "magnetic_order": "none", "formation_energy_with_spin_orbit_eV_per_atom": -0.363, "band_gap_with_spin_orbit_eV": 0.0, "states_at_fermi_level_with_spin_orbit_per_eV_per_atom": 0.71, "dimensions_of_bonding": 3, "is_polar": false, "nearest_neighbours_Å": {"Pt–Pt": 2.66, "Pt–Bi": 3.04, "La–Pt": 3.13}, "neighbours": {"La": "18 Pt at 3.13 to 3.49 Å", "Pt1": "8 Pt (4 at 2.68 and 4 at 2.70 Å) and 4 Bi at 3.49 Å [distorted icosahedron]", "Pt2": "8 Pt (4 at 2.67 and 4 at 2.74 Å) and 4 La at 3.49 Å [icosahedron]", "Pt3": "9 Pt at 2.68 to 3.09 Å, 2 Bi at 3.08 Å and 1 La at 3.14 Å", "Pt4": "9 Pt (6 at 2.69 to 2.74 and 3 at 3.09 to 3.23 Å), 1 Bi at 3.04 Å and 2 La at 3.13 Å", "Pt5": "8 Pt at 2.66 to 2.72 Å, 2 La at 3.47 Å and 2 Bi at 3.50 Å [distorted icosahedron]", "Bi": "18 Pt (6 at 3.04 to 3.08 and 12 at 3.49 to 3.50 Å)"}, "lowest_mixture_of_other_formulas": [{"formula": "LaPt5", "space_group": "P6/mmm", "share_of_atoms": 0.5, "formation_energy_eV_per_atom": -0.83, "structure_is_from": "the Materials Project"}, {"formula": "Pt", "share_of_atoms": 0.333}, {"formula": "PtBi", "space_group": "P6_3/mmc", "share_of_atoms": 0.167, "formation_energy_eV_per_atom": -0.277, "structure_is_from": "the Materials Project"}], "energy_above_that_mixture_meV_per_atom": 48}, "notes_on_the_results": {"notes": ["No lower state came from starting with parallel spins."]}, "run_times": {"relaxation_and_ground_state": ["The learned potential PET-MAD, first guess at the structure, which DFT may not use (12 atoms): 12 s on 4 vCPUs (AMD EPYC).", "r²SCAN single point, 5 runs (12 atoms): from 13 s (144 k-points, light settings) to 29 s (144 k-points, spin-polarised, light settings) on 4 vCPUs (AMD EPYC), summing to 1.8 min.", "r²SCAN relaxation, 2 runs (12 atoms): 11 s (180 k-points, 5 steps) and 17 s (392 k-points, 4 steps) on 16 vCPUs.", "r²SCAN single point with band energies (12 atoms, 210 k-points, bands at 195 k-points): 13 s on 16 vCPUs (AMD EPYC).", "r²SCAN single point with density of states (12 atoms, 108 k-points, 864-point k-mesh for the density of states): 14 s on 16 vCPUs (Intel Xeon).", "r²SCAN+SOC single point with density of states (12 atoms, 108 k-points, 864-point k-mesh for the density of states): 46 s on 16 vCPUs (AMD EPYC).", "Together these used 35 vCPU-minutes."]}}